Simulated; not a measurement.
{"formula": "AgPdSe2", "space_group": "R3m", "property": "relaxed structure and formation energy", "method": {"name": "r²SCAN", "program": "dft", "known_error": "On compounds other than oxides and halides in our tests, it missed measured formation enthalpies by 0.06 eV per atom and volumes by 1.6% on average. Its competing phases and elements may have used any of our builds. Put on one zero, their energies agreed within 0.13 meV per atom in nine of ten, but about one magnetic run in fifty ended in another state."}, "notes": ["A learned potential took the relaxation's first steps, and DFT finished it. No distortion of lower symmetry was looked for, except any that an order of spins or orbitals brings, so the crystal may be unstable against one.", "The hull is built from a list of measured and predicted phases of these elements, in the same method. Most of those were relaxed by a learned potential and then loosely by DFT, which in a few left the potential's cell as it was.", "In our tests the cohesive energies of 22 transition metals missed by 0.4 eV per atom on average, and a compound carries its elements' errors in proportion.", "The states at the Fermi level are averaged over about 0.1 eV.", "A label such as Se1 counts that element's sites, in the structure's order.", "The formation energy is relative to fcc Ag, fcc Pd (ferromagnetic in r²SCAN, unlike the real metal; the moments lower that metal by about 10 meV per Pd atom) and trigonal Se.", "Our list of phases has no other structure of this formula, so none was compared."], "values": {"formation_energy_eV_per_atom": -0.177, "energy_above_hull_meV_per_atom": 98, "cohesive_energy_eV_per_atom": 3.18, "band_gap_eV": 0.0, "states_at_fermi_level_per_eV_per_atom": 0.64, "unenhanced_sommerfeld_coefficient_mJ_per_K2_per_mol_of_atoms": 1.5, "density_g_per_cm3": 7.15, "volume_Å3_per_atom": 21.61, "magnetic_order": "none", "dimensions_of_bonding": 3, "is_polar": true, "nearest_neighbours_Å": {"Ag–Se": 2.52, "Pd–Se": 2.54}, "neighbours": {"Ag": "4 Se (1 at 2.52 and 3 at 2.76 Å) and 1 Pd at 3.07 Å [AgSe₄, with angles of 87 and 127°]", "Pd": "6 Se (3 at 2.54 and 3 at 2.61 Å) and 1 Ag at 3.07 Å [PdSe₆ octahedron, angles 84 to 97°]", "Se1": "3 Pd at 2.61 Å and 3 Ag at 2.76 Å", "Se2": "1 Ag at 2.52 Å and 3 Pd at 2.54 Å"}, "shortest_distances_of_other_pairs_Å": {"Ag–Ag": 3.82, "Pd–Pd": 3.82}, "lowest_mixture_of_other_formulas": [{"formula": "PdSe2", "space_group": "Pbca", "share_of_atoms": 0.375, "formation_energy_eV_per_atom": -0.325, "structure_is_from": "the Materials Project"}, {"formula": "Ag2Pd3Se4", "space_group": "P2_1/c", "share_of_atoms": 0.375, "formation_energy_eV_per_atom": -0.317, "structure_is_from": "our own calculations"}, {"formula": "Ag2Se", "space_group": "P2_12_12_1", "share_of_atoms": 0.25, "formation_energy_eV_per_atom": -0.132, "structure_is_from": "the Materials Project"}], "energy_above_that_mixture_meV_per_atom": 98}, "structure": {"cell": {"a": 3.815, "c": 20.57}, "sites": [["Ag", "3a", 0, 0, 0], ["Pd", "3a", 0, 0, 0.1494], ["Se", "3a", 0, 0, 0.4145], ["Se", "3a", 0, 0, 0.8776]], "relaxed_in": "r²SCAN", "before_relaxation": {"source": "a calculated one from the Alexandria database", "space_group": "R3m", "cell": {"a": 3.873, "c": 20.56}, "sites": [["Ag", "3a", 0, 0, 0], ["Pd", "3a", 0, 0, 0.1489], ["Se", "3a", 0, 0, 0.4149], ["Se", "3a", 0, 0, 0.8761]]}}, "notes_on_the_results": {"notes": ["Through its 4 Se, Ag shares a face with 1 Pd, and corners with 6 Ag (Ag–Se–Ag 87°) and 9 Pd. Through its 6 Se, Pd shares a face with 1 Ag, edges with 6 Pd, and corners with 9 Ag.", "No lower state came from starting with parallel or opposed spins. The first, coarse run had moments, which died in the relaxation."]}, "run_times": {"relaxation_and_ground_state": ["The learned potential PET-MAD, first guess at the structure, which DFT may not use (4 atoms): 11 s on 4 vCPUs (Intel Xeon).", "r²SCAN single point, 8 runs: from 6 s (4 atoms, 400 k-points, light settings) to 32 s (8 atoms, 200 k-points, spin-polarised, light settings) on 4 vCPUs, summing to 2.2 min.", "r²SCAN relaxation, 2 runs (4 atoms, 500 k-points, spin-polarised, 6 steps): 34 to 35 s each on 4 vCPUs (Intel Xeon).", "r²SCAN relaxation (4 atoms, 2,916 k-points, 5 steps): 12 s on 16 vCPUs (AMD EPYC).", "r²SCAN single point with band energies (4 atoms, 500 k-points, bands at 300 k-points): 21 s on 4 vCPUs (Intel Xeon).", "Together these used 19 vCPU-minutes."]}}